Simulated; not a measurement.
{"series": "one dangling bond's passivants (at H148, a dangling bond on Si, backed by three O) in a stack of nitrided SiO₂ on Si(001), by the passivant", "what_changes": "the passivant", "about": "These values are gathered from the members' own records, and the series may have further members that aren't given here. A pair of members is compared in the methods that have both. The methods disagree on it if two put it in opposite orders, each by more than any stated margin, and it's otherwise too close to tell if one is within that margin. Signs are counted likewise. A percentage is null where the mean size is within the margin. Agreement between methods doesn't show that they're right.", "quantities": [{"quantity": "the energy that passivation takes up, in eV, with atoms exchanged with their elements and the Fermi level at mid-gap in Si", "methods_and_checks": ["Plane-wave PAW DFT, with waves that fade out about a cutoff of 510 eV and end at 561, the one k-point (¼, ¼, ¼) and 0.01 eV of Gaussian smearing. The meta-GGA r²SCAN and the screened hybrid HSE06 each relaxed all the atoms, at a fixed lattice. The learned potential PET-MAD proposed the forms. Each defect is in its lowest held charge, and a group such as OH is whole unless a note says otherwise. A layer's band edges are calculated apart, in the same functional on a k-mesh, and lined up by the potential at its inner atoms. They are the bulk material's, and lack a thin layer's confinement, though a monolayer's are those of the lone sheet. A crystal's have r²SCAN's shift from spin–orbit coupling, which nothing else has, and a glass's lie in the tails of its bands. Against 10 measured activation energies of H₂'s reaction with dangling bonds and of the H's loss, with zero-point terms, HSE06 was 0.35 eV off on average (16% of their size). That missed our marks, but beat predicting no change between like cases. The others' mean misses were: HISS 0.36 eV (17%), r²SCAN 0.39 eV (18%). At the Si and Ge of a channel, its barriers counted from H₂ in the gas were on average 0.33 eV too low (21%), and its energies to free an H atom 0.48 eV too high (18%). Some of the measured barriers count from H₂ dissolved in the oxide, which could move that first error by 0.1 eV (6%) either way. Those are all in Si, SiGe, SiC or SiO₂, and no other material's, passivant's or step's energy was checked. r²SCAN's anharmonic X–H stretches were on average 2.6% from 12 measured ones, some of them on free surfaces. That failed our check, as it did no better between like cases than predicting no change. Against 10 measured levels of dangling bonds at Si and SiC under SiO₂, HSE06 was 0.58 eV off on average (28% of the gap). That failed our check, as it did no better between like cases than predicting no change. On Si its +1/0 levels were on average 0.31 eV too low (28%), and its 0/−1 levels 0.13 eV too high (12%). On SiC those of a C adatom over a second-layer C, which may not be the measured centre, were 2.01 eV too high (62%). Against 46 measured levels of main-group defects in bulk crystals, placed in the middle of such stacks' channels, HSE06 gave a value for 43, and was 0.13 eV off on average (7% of the gap). That missed our marks, but beat predicting no change between like cases. Against 24 measured levels of transition metals placed likewise, HSE06 was 0.18 eV off on average (13% of the gap). That passed our check. Against 9 measured levels in insulators, which are less surely assigned, HSE06 gave a value for 7, and was 0.54 eV off on average (8% of the insulator's calculated gap), mostly too low. That missed our marks, but beat predicting no change between like cases. Against 36 measured valence offsets at insulators, HSE06 was 0.73 eV off on average (36% of their size), mostly too low. That missed our marks, but beat predicting no change between like cases. HSE06's isotropic hyperfine couplings were a median of 22% from 9 measured ones. That missed our marks, but beat predicting no change between like cases."], "members": [{"member": "B in place of the Si", "HSE06": -1.26, "HISS": -1.15, "r²SCAN": -1.06}, {"member": "Cl", "note": "The stack was built round an H atom at this site, so a larger passivant may have less room than one that was there as the insulator grew.", "HSE06": -2.37, "HISS": -2.55, "r²SCAN": -2.54}, {"member": "F", "note": "The stack was built round an H atom at this site, so a larger passivant may have less room than one that was there as the insulator grew.", "HSE06": -5.88, "HISS": -6.18, "r²SCAN": -5.96}, {"member": "H", "HSE06": -1.84, "HISS": -1.93, "r²SCAN": -1.77}, {"member": "NH₂", "note": "The stack was built round an H atom at this site, so a larger passivant may have less room than one that was there as the insulator grew.", "HSE06": -2.64, "HISS": -2.93, "r²SCAN": -2.7}, {"member": "O", "note": "At mid-gap HSE06 has the charge 0 when bare, and −1 with the passivant. The stack was built round an H atom at this site, so a larger passivant may have less room than one that was there as the insulator grew. In HSE06 the passivant isn't only a cap, as it also bonds to other atoms: in charge −1, Si179. Such a charge's energies aren't those of one bond.", "HSE06": -3.59, "HISS": -3.67, "r²SCAN": -3.88}, {"member": "OH", "note": "The stack was built round an H atom at this site, so a larger passivant may have less room than one that was there as the insulator grew.", "HSE06": -5.15, "HISS": -5.46, "r²SCAN": -5.2}, {"member": "P in place of the Si", "HSE06": 0.84, "HISS": 0.98, "r²SCAN": 1.03}, {"member": "SH", "note": "The stack was built round an H atom at this site, so a larger passivant may have less room than one that was there as the insulator grew.", "HSE06": -0.96, "HISS": -1.14, "r²SCAN": -1.01}, {"member": "Sb in place of the Si", "HSE06": 1.71, "HISS": 1.87, "r²SCAN": 1.7}], "agreement": {"margin": 0.05, "all methods": {"on_each_member's_sign": {"agree": 10, "disagree": 0}, "on_each_pair's_order": {"agree": 44, "disagree": 0, "too_close_to_tell": 1}}, "HISS against HSE06": {"on_each_member's_sign": {"agree": 10, "disagree": 0}, "on_each_pair's_order": {"agree": 44, "disagree": 0, "too_close_to_tell": 1}, "mean_difference": -0.102, "mean_absolute_difference_as_percent_of_the_mean_size": 7.0, "mean_absolute_difference_in_changes_between_members_as_percent_of_their_mean_size": 7.6}, "r²SCAN against HSE06": {"on_each_member's_sign": {"agree": 10, "disagree": 0}, "on_each_pair's_order": {"agree": 44, "disagree": 0, "too_close_to_tell": 1}, "mean_difference": -0.025, "mean_absolute_difference_as_percent_of_the_mean_size": 4.5, "mean_absolute_difference_in_changes_between_members_as_percent_of_their_mean_size": 6.1}}}, {"quantity": "the binding energy against the free atoms or radicals, in eV, with the Fermi level at mid-gap in Si", "methods_and_checks": ["Plane-wave PAW DFT, with waves that fade out about a cutoff of 510 eV and end at 561, the one k-point (¼, ¼, ¼) and 0.01 eV of Gaussian smearing. The meta-GGA r²SCAN and the screened hybrid HSE06 each relaxed all the atoms, at a fixed lattice. The learned potential PET-MAD proposed the forms. Each defect is in its lowest held charge, and a group such as OH is whole unless a note says otherwise. A layer's band edges are calculated apart, in the same functional on a k-mesh, and lined up by the potential at its inner atoms. They are the bulk material's, and lack a thin layer's confinement, though a monolayer's are those of the lone sheet. A crystal's have r²SCAN's shift from spin–orbit coupling, which nothing else has, and a glass's lie in the tails of its bands. Against 10 measured activation energies of H₂'s reaction with dangling bonds and of the H's loss, with zero-point terms, HSE06 was 0.35 eV off on average (16% of their size). That missed our marks, but beat predicting no change between like cases. The others' mean misses were: HISS 0.36 eV (17%), r²SCAN 0.39 eV (18%). At the Si and Ge of a channel, its barriers counted from H₂ in the gas were on average 0.33 eV too low (21%), and its energies to free an H atom 0.48 eV too high (18%). Some of the measured barriers count from H₂ dissolved in the oxide, which could move that first error by 0.1 eV (6%) either way. Those are all in Si, SiGe, SiC or SiO₂, and no other material's, passivant's or step's energy was checked. r²SCAN's anharmonic X–H stretches were on average 2.6% from 12 measured ones, some of them on free surfaces. That failed our check, as it did no better between like cases than predicting no change. Against 10 measured levels of dangling bonds at Si and SiC under SiO₂, HSE06 was 0.58 eV off on average (28% of the gap). That failed our check, as it did no better between like cases than predicting no change. On Si its +1/0 levels were on average 0.31 eV too low (28%), and its 0/−1 levels 0.13 eV too high (12%). On SiC those of a C adatom over a second-layer C, which may not be the measured centre, were 2.01 eV too high (62%). Against 46 measured levels of main-group defects in bulk crystals, placed in the middle of such stacks' channels, HSE06 gave a value for 43, and was 0.13 eV off on average (7% of the gap). That missed our marks, but beat predicting no change between like cases. Against 24 measured levels of transition metals placed likewise, HSE06 was 0.18 eV off on average (13% of the gap). That passed our check. Against 9 measured levels in insulators, which are less surely assigned, HSE06 gave a value for 7, and was 0.54 eV off on average (8% of the insulator's calculated gap), mostly too low. That missed our marks, but beat predicting no change between like cases. Against 36 measured valence offsets at insulators, HSE06 was 0.73 eV off on average (36% of their size), mostly too low. That missed our marks, but beat predicting no change between like cases. HSE06's isotropic hyperfine couplings were a median of 22% from 9 measured ones. That missed our marks, but beat predicting no change between like cases."], "members": [{"member": "Cl", "note": "The stack was built round an H atom at this site, so a larger passivant may have less room than one that was there as the insulator grew.", "HSE06": 3.67, "HISS": 3.76, "r²SCAN": 3.84}, {"member": "F", "note": "The stack was built round an H atom at this site, so a larger passivant may have less room than one that was there as the insulator grew.", "HSE06": 6.66, "HISS": 6.82, "r²SCAN": 6.81}, {"member": "H", "HSE06": 4.1, "HISS": 4.19, "r²SCAN": 4.11}, {"member": "NH₂", "note": "The stack was built round an H atom at this site, so a larger passivant may have less room than one that was there as the insulator grew.", "HSE06": 4.12, "HISS": 4.29, "r²SCAN": 4.18}, {"member": "O", "note": "At mid-gap HSE06 has the charge 0 when bare, and −1 with the passivant. The stack was built round an H atom at this site, so a larger passivant may have less room than one that was there as the insulator grew. In HSE06 the passivant isn't only a cap, as it also bonds to other atoms: in charge −1, Si179. Such a charge's energies aren't those of one bond.", "HSE06": 6.31, "HISS": 6.2, "r²SCAN": 6.71}, {"member": "OH", "note": "The stack was built round an H atom at this site, so a larger passivant may have less room than one that was there as the insulator grew.", "HSE06": 5.54, "HISS": 5.69, "r²SCAN": 5.65}, {"member": "SH", "note": "The stack was built round an H atom at this site, so a larger passivant may have less room than one that was there as the insulator grew.", "HSE06": 2.3, "HISS": 2.37, "r²SCAN": 2.45}], "agreement": {"margin": 0.05, "all methods": {"on_each_member's_sign": {"agree": 7, "disagree": 0}, "on_each_pair's_order": {"agree": 20, "disagree": 0, "too_close_to_tell": 1}}, "HISS against HSE06": {"on_each_member's_sign": {"agree": 7, "disagree": 0}, "on_each_pair's_order": {"agree": 20, "disagree": 0, "too_close_to_tell": 1}, "mean_difference": 0.0886, "mean_absolute_difference_as_percent_of_the_mean_size": 2.6, "mean_absolute_difference_in_changes_between_members_as_percent_of_their_mean_size": 5.5}, "r²SCAN against HSE06": {"on_each_member's_sign": {"agree": 7, "disagree": 0}, "on_each_pair's_order": {"agree": 20, "disagree": 0, "too_close_to_tell": 1}, "mean_difference": 0.15, "mean_absolute_difference_as_percent_of_the_mean_size": 3.2, "mean_absolute_difference_in_changes_between_members_as_percent_of_their_mean_size": 7.2}}}]}